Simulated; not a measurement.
{"formula": "Ti4AuZn3", "space_group": "Pmma", "property": "orbital make-up of the electronic states", "method": {"name": "r²SCAN, with Löwdin's projections of the states", "program": "our DFT code", "known_error": "In our tests on 61 crystals, our DFT code and VASP agreed within 0.05 eV on a centre and 1 point on a share nine times in ten, but another choice of orbitals often changes a share by 10 to 60% of itself, and typically moves a centre by 0.1 eV, or by 0.3 for an early metal's d and 0.7 for a metal's p."}, "notes": ["Our DFT code projects the states on free atoms' orbitals, made orthogonal by Löwdin's method, and our own script averages over energy, so counts and shares are approximate.", "A shell's centre is the mean energy of the middle 80% of its filled states, over all its element's atoms, and its marks are the means around their 10% and 90% points. Its count includes its share of the bonds, so a formally empty shell has one too.", "In our tests against measurement (in arXiv:1505.05245 and arXiv:2007.11150), r²SCAN put the d states of Zn and Cd 1.6 to 3.2 eV too high.", "Energies are from the Fermi level, and states are counted down to −12 eV, or −17 for Ti 3d and Zn 3d. A shell may have gaps between its marks, so its centre is a mean and needn't be a level. Weight in a distant band can pull a mark far out, and the centre too.", "Densities of states are of both spins, and are converged to about 5%, except beside narrow peaks and in dips. Those at the Fermi level are averaged over about 0.1 eV, so beside a steep edge they take in its tail.", "The rest of the states lies in shells that aren't named, such as most elements' outer s, or in no orbital, as between the atoms. Most metals' empty p shells aren't projected on, so their neighbours' counts and shares take in part of that weight.", "These states are calculated without spin–orbit coupling, which would split Au 5d.", "The remaining notes are on the crystal's structure and ground state.", "r²SCAN can give a metal moments that are too large, or that the real one lacks, and can choose the wrong order."], "structure": {"cell": {"a": 9.1, "b": 5.756, "c": 4.823}, "sites": [["Ti", "4g", 0, 0.2556, 0], ["Ti", "4k", 0.25, 0.2558, 0.3397], ["Au", "2c", 0, 0, 0.5], ["Zn", "2d", 0, 0.5, 0.5], ["Zn", "2e", 0.25, 0, 0.8388], ["Zn", "2f", 0.25, 0.5, 0.8374]], "relaxed_in": "r²SCAN", "starting_structure": "a calculated one from the Alexandria database"}, "values": {"filled_shells": {"Ti 3d": {"electrons_per_atom": 3.1, "centre_eV": -1.51, "lower_mark_eV": -4.7, "upper_mark_eV": -0.3}, "Au 5d": {"electrons_per_atom": 9.5, "centre_eV": -5.39, "lower_mark_eV": -6.2, "upper_mark_eV": -4.1}, "Zn 3d": {"electrons_per_atom": 9.9, "centre_eV": -7.31, "lower_mark_eV": -7.6, "upper_mark_eV": -6.9}}, "states_at_the_fermi_level_per_eV_per_atom": 0.49, "mean_states_per_eV_per_atom_in_ranges_from_the_fermi_level": {"−1.5 to 0 eV": 0.83, "−0.3 to 0 eV": 0.61, "0 to 0.3 eV": 0.52, "0 to 1.5 eV": 0.82}, "shares_at_the_fermi_level_percent": {"Ti 3d": 77, "Au 5d": 2, "Zn 3d": 1, "the rest": 19}, "states_at_the_fermi_level_per_eV_per_atom_of_its_element": {"Ti 3d": 0.77, "Au 5d": 0.094, "Zn 3d": 0.014}}, "ground_state": {"method": "r²SCAN", "program": "our DFT code", "energy_above_hull_meV_per_atom": 36, "magnetic_order": "ferromagnetic"}, "notes_on_the_results": {"notes": ["Within 1.5 eV of the Fermi level the density of states, per eV and atom and averaged over about 0.1 eV, is highest (1.16) at +1.05 eV. Within 1.5 eV of the Fermi level it is lowest (0.49) at the Fermi level."]}, "run_times": {"this_property": ["Our DFT code, r²SCAN single point with density of states (16 atoms, 192 k-points, 1,344-point k-mesh for the density of states, spin-polarised): 3.8 min on 16 vCPUs (Intel Xeon)."]}}